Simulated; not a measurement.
{"formula": "Ba2AgCuSe2F2", "space_group": "P-4m2", "property": "infrared spectrum", "method": {"name": "r²SCAN, from the harmonic vibrations at Γ and the Born charges", "program": "dft", "known_error": "In our tests of r²SCAN on 200 measured infrared and Raman lines of 41 crystals, half of the frequencies were within 1.6% and nine in ten within 7%, soft ones worst, but no intensity was compared with a measurement."}, "notes": ["By symmetry, the optical modes are 2A1, seen in Raman spectra alone; and 5B2 + 7E, seen in both Raman and infrared spectra.", "Only a few kinds of bond are examined in naming a mode's motion, so it may also stretch others.", "The lines are at their harmonic, transverse frequencies, and a negative one is imaginary. Stability away from Γ wasn't calculated. Intensities are areas, averaged over directions and for a mole of the formula as it's written. A relative one has the largest as 100, and is null where symmetry forbids the line. Brackets give the direction of the field that is absorbed. Only the main shares of the kinetic energy are given.", "The remaining notes are on the crystal's structure and ground state.", "r²SCAN puts Cu's and Ag's filled d levels too high, so such a compound's gap is typically 0.6 to 1.1 eV too narrow, and can close."], "caution": "Some of these results are doubtful; see the notes after them.", "structure": {"cell": {"a": 4.302, "c": 9.312}, "sites": [["Ag", "1a", 0, 0, 0], ["Ba", "2g", 0, 0.5, 0.3354], ["Cu", "1b", 0.5, 0.5, 0], ["Se", "2g", 0, 0.5, 0.8316], ["F", "1c", 0.5, 0.5, 0.5], ["F", "1d", 0, 0, 0.5]], "relaxed_in": "r²SCAN", "starting_structure": "a calculated one from the Open Quantum Materials Database"}, "values": {"infrared_active_lines": 12, "strongest_line_cm-1": 203, "its_intensity_km_per_mol": 570, "total_intensity_km_per_mol": 1832, "highest_polar_longitudinal_frequency_cm-1": 344, "lines": [{"frequency_cm-1": -8, "symmetry": "E (⊥ c)", "relative_intensity": 21, "raman_active": true, "kinetic_energy": "Cu 44%, Se 25%, Ag 18%"}, {"frequency_cm-1": 35, "symmetry": "E (⊥ c)", "relative_intensity": 0, "raman_active": true, "kinetic_energy": "Cu 46%, Ag 32%, Se 19%"}, {"frequency_cm-1": 59, "symmetry": "B2 (∥ c)", "relative_intensity": 6, "raman_active": true, "kinetic_energy": "Cu 72%, Ag 20%"}, {"frequency_cm-1": 79, "symmetry": "E (⊥ c)", "relative_intensity": 21, "raman_active": true, "kinetic_energy": "Ba 57%, Se 28%"}, {"frequency_cm-1": 81, "symmetry": "B2 (∥ c)", "relative_intensity": 10, "raman_active": true, "kinetic_energy": "Ba 49%, Se 18%, Cu 16%"}, {"frequency_cm-1": 93, "symmetry": "E (⊥ c)", "relative_intensity": 23, "raman_active": true, "kinetic_energy": "Ba 70%, Se 27%"}, {"frequency_cm-1": 125, "symmetry": "B2 (∥ c)", "relative_intensity": 24, "raman_active": true, "kinetic_energy": "Ag 48%, Se 46%", "motion": "stretches Ag–Se"}, {"frequency_cm-1": 126, "symmetry": "A1", "relative_intensity": null, "raman_active": true, "kinetic_energy": "Ba 75%, Se 25%"}, {"frequency_cm-1": 160, "symmetry": "E (⊥ c)", "relative_intensity": 18, "raman_active": true, "kinetic_energy": "Se 76%, Ag 21%", "motion": "stretches Ag–Se"}, {"frequency_cm-1": 164, "symmetry": "A1", "relative_intensity": null, "raman_active": true, "kinetic_energy": "Se 75%, Ba 25%"}, {"frequency_cm-1": 203, "symmetry": "E (⊥ c)", "relative_intensity": 100, "raman_active": true, "kinetic_energy": "F 88%", "motion": "stretches Ba–F"}, {"frequency_cm-1": 207, "symmetry": "B2 (∥ c)", "relative_intensity": 0, "raman_active": true, "kinetic_energy": "F 100%", "motion": "stretches Ba–F"}, {"frequency_cm-1": 254, "symmetry": "E (⊥ c)", "relative_intensity": 0, "raman_active": true, "kinetic_energy": "F 98%", "motion": "stretches Ba–F"}, {"frequency_cm-1": 270, "symmetry": "B2 (∥ c)", "relative_intensity": 100, "raman_active": true, "kinetic_energy": "F 88%", "motion": "stretches Ba–F"}]}, "ground_state": {"method": "r²SCAN", "program": "dft", "energy_above_hull_meV_per_atom": 27, "magnetic_order": "none"}, "notes_on_the_results": {"notes": ["The second strongest line, at 270 cm⁻¹, is 100% as strong as the strongest, so a small error could make them change places.", "The Born charges, as means over directions and each element's atoms, are 0.91 for Ag, 2.97 for Ba, 1.02 for Cu, −2.19 for Se and −1.75 for F. A line's dipole needn't follow from the mean Born charges, since their principal values run from 0.40 to 1.16 for Ag, from 0.48 to 1.29 for Cu, from −2.65 to −1.48 for Se and from −2.36 to −1.44 for F.", "The lowest vibration at Γ, at 8i cm⁻¹, is too near zero to tell whether the crystal would distort."]}, "run_times": {"this_property": ["r²SCAN DFPT Γ-point phonons, permittivity and Born charges with their ground state (8 atoms, 100 k-points, further k-points of its own for the field's response): 39 s on 16 vCPUs (AMD EPYC).", "r²SCAN DFPT Γ-point phonons with their ground state (8 atoms, 384 k-points): 50 s on 16 vCPUs (AMD EPYC).", "Together these used 24 vCPU-minutes."]}}